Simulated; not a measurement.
{"fragment": "Si2", "formula": "Si2", "face": "NiSi₂(111)", "about": "Part of a survey of atoms and small clusters of C, B, Si and P, some with N or O, which a precursor or co-reactant might leave in the thermal atomic layer deposition of NiSi2 on itself. The slab was cut from the crystal at rev-vdW-DF2's lattice (a = 5.437 Å), and is 10.9 Å thick, with its lowest 50% of atoms held and Si outermost. In rev-vdW-DF2 it had the lowest surface energy of 18 endings of 9 low-index faces that aren't polar, each in its smallest cell, at chemical potentials midway between those of the film's equilibria with its two neighbouring solids. In rev-vdW-DF2's tests of this slab with Cl, CO and an adatom, a finer k-mesh than the energies' moved an energy of adsorption by up to 0.02 eV (2.5%), a wider cell (where the site was the same) by 0.009 eV (1.1%), and more held layers by 0.01 eV (1.2%), where the percentages are of those energies' mean size.", "method": "Plane-wave PAW DFT. rev-vdW-DF2 made the structures and vibrations, from starts that learned potentials proposed, and r²SCAN+rVV10, optB88-vdW and RPBE are single points on those structures. optB88-vdW is close kin to rev-vdW-DF2, so their agreement shows little, and RPBE has no dispersion, so it binds large fragments too weakly. A star marks what is adsorbed. Each fragment is alone in its cell on a clean face, where a film that grows is crowded and rough. Energies are electronic, with no zero-point energy unless they say so. The slab is Ni36Si72, with its lowest 54 atoms held, in a cell of 1.15 nm² by 27.5 Å, with a dipole correction. Its k-mesh is 2×2 shifted for structures and 3×3 shifted for energies, which are extrapolated from a Gaussian smearing of 0.2 eV. Each energy had a search for lower electronic states. rev-vdW-DF2's also tested for a magnet, and the other methods have spin only where it found one. Free molecules and solids were relaxed in rev-vdW-DF2 too, in cells and meshes of their own, and each method has one cutoff for them and the slab. Atoms count as bonded within 1.22 times the sum of their covalent radii plus 0.1 Å, and hollows of different stacking aren't told apart. Wavenumbers are with the slab held still, so by the reduced mass the stretch of a bond to one of its atoms is too low, by up to about half where that atom is much the lighter.", "search": "The learned potential PET-MAD relaxed 40 starts, which were made by docking it at random sites. It then tried 16 changes to the lowest. Another learned potential relaxed 48 more starts. DFT relaxed 6 of the proposed structures.", "known_errors": ["Against 9 binding energies of H, O and small molecules on Ru, Rh and Ir, derived from measurements, the mean absolute error was 0.33 eV (29% of the mean size) in rev-vdW-DF2, 0.49 (43%) in r²SCAN+rVV10, 0.33 (29%) in optB88-vdW and 0.29 (25%) in RPBE. In rev-vdW-DF2, all of them were too strong. RPBE's error is mostly that of NH₃ and two alkanes, which it binds too weakly or not at all. In rev-vdW-DF2, 7 differences between them of over 0.2 eV (0.61 on average) were 25% off, and 100% had the right sign. So rev-vdW-DF2 missed our pass mark (0.2 eV and 25%, with differences under 50% off and 85% right in sign). Trends between faces are barely tested. No measured case had a halogen, a precursor or a large ligand, or was on Mo or a compound.", "No measured case had B, Si, P, a bare cluster or a C–C scission, and the error in an energy of formation grows with each atom.", "A random 75 early fragments were searched again, about three times as hard and from another seed. In rev-vdW-DF2 that found a state over 0.1 eV lower (3% of a mean formation energy) in 6 of them, by at most 0.8 eV. The larger ones among them had had about 50 to 65 starts on PET-MAD, where later ones have 112."], "first_starts_that_became_something_else_on_PET-MAD": {"2 Si*": 6}, "formation_energy_eV": {"reaction": "2 SiH4(g) → Si2* + 4 H2(g)", "rev-vdW-DF2": 0.56, "r²SCAN+rVV10": 0.88, "optB88-vdW": 0.76, "RPBE": 0.89, "range": "0.33 eV, 43% of their mean size (0.32 eV without RPBE)", "signs": "agree"}, "formation_energy_per_atom_eV": {"rev-vdW-DF2": 0.28, "r²SCAN+rVV10": 0.44, "optB88-vdW": 0.38, "RPBE": 0.44}, "in_rev-vdW-DF2": {"bonded": "Si to 2 Ni and 4 Si; Si to 1 Ni and 3 Si", "bonds_to_the_slab_Å": {"Si1–Si(s)": [2.28, 2.73, 2.74, 2.84], "Si1–Ni(s)": [2.67, 2.67], "Si2–Ni(s)": [2.46], "Si2–Si(s)": [2.51, 2.51, 2.51]}, "own_bonds_Å": {"Si1–Si2": 2.92}, "bader_charge_e": 0.41, "bader_charges_e": {"Si1": 0.26, "Si2": 0.15}, "work_function_eV": {"clean": 4.74, "with_it": 4.79}, "d_band_centre_of_the_bonded_atoms_when_clean_eV": -2.67, "largest_move_of_a_slab_atom_Å": 0.3, "wavenumbers_cm-1": "111 151 189 203 265 293", "poses_and_their_eV_above_it_on_the_structures_mesh": [["Si to 2 Ni and 4 Si; Si to 1 Ni and 3 Si", 0.0], ["Si to 1 Ni and 3 Si; Si to 1 Si", 0.06], ["Si to 1 Ni and 2 Si (×2)", 0.14]], "structure_Å": "Si1 0.00 0.00 1.26; Si2 0.00 2.91 1.50; Si(s) 0.00 0.60 -1.51; Ni(s) 1.82 -0.53 -0.61; Ni(s) -1.83 -0.53 -0.61; Si(s) 0.00 -1.97 0.10; Si(s) -1.80 1.76 0.18; Si(s) 1.79 1.76 0.18; Ni(s) 0.00 2.81 -0.96; Si(s) 0.00 4.98 0.08"}, "doubts": ["Some of these results are doubtful; see the notes after them."], "notes_on_the_results": {"doubts": ["It has Si and Si 2.92 Å apart, well beyond a single bond, so they're neighbours with at most a weak bond, and parting them may be no more than a hop.", "In DFT 1 of its 6 starts didn't stay whole, and the lowest of those became 2 Si*, so this minimum may be a high and short-lived one, whose energy is no guide to how strongly the face binds it."]}, "run_times": ["a search for a fragment's poses with the learned potential PET-MAD (110 atoms): 132 s on 16 vCPUs (AMD EPYC).", "relaxations with a learned potential, and not DFT (110 atoms): 5 s on one shared H100.", "rev-vdW-DF2 relaxation of a slab, 7 runs (108 to 110 atoms): 33 to 136 s each on 16 vCPUs (AMD EPYC).", "rev-vdW-DF2 single point on a slab, with a search for lower electronic states, 4 runs (108 to 110 atoms): 26 to 927 s each on 16 vCPUs (AMD EPYC, Intel Xeon).", "r²SCAN+rVV10 single point on a slab, with a search for lower electronic states, 2 runs (108 to 110 atoms): 128 to 531 s each on 16 vCPUs (AMD EPYC, Intel Xeon).", "optB88-vdW single point on a slab, with a search for lower electronic states, 2 runs (108 to 110 atoms): 47 to 58 s each on 16 vCPUs (AMD EPYC).", "RPBE single point on a slab, with a search for lower electronic states, 2 runs (108 to 110 atoms): 43 to 45 s each on 16 vCPUs (AMD EPYC).", "rev-vdW-DF2 force constants of an adsorbate by finite differences in the DFT code (110 atoms): 151 s on 16 vCPUs (AMD EPYC)."]}